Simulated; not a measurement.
{"formula": "NbRu2Pt", "space_group": "P4/mmm", "property": "optical response and colour of a metal", "method": {"name": "r²SCAN", "program": "dft", "known_error": "In our tests on 21 metals, its reflectance near 633 nm missed the measured one by 4 percentage points in the median, but by 19 to 28 in copper, TiN and AuAl₂, and in an earlier test by 38 in VN."}, "notes": ["The spectrum is that of independent particles, without local fields or spin–orbit coupling. The free electrons' damping isn't calculated, but taken as 0.1 eV. The transitions between bands are smeared by 0.1 eV, and their lifetimes, which would smooth peaks and dips, are left out.", "A reflectance is a flat surface's at normal incidence, and the colour is that of its mirror reflection in daylight. They and ε are means over polarisations. The film is free-standing and has that mean ε, and the sunlight is AM1.5G. The sphere is far smaller than the wavelength, and a value for a range is a mean over photon energy.", "The lowest plasmon is taken as the first energy at which ε₁ rises through zero with an ε₂ under 2, or under 5 if that zero is sharp. The strongest peak of energy loss can lie far higher. Over 8 eV ε₁ often grazes zero, so the plasmon can be many eV wide, and another zero could have counted. Its energy hasn't been tested against measurement."], "structure": {"cell": {"a": 3.918, "c": 3.848}, "sites": [["Nb", "1a", 0, 0, 0], ["Ru", "2e", 0, 0.5, 0.5], ["Pt", "1c", 0.5, 0.5, 0]], "relaxed_in": "r²SCAN", "starting_structure": "a calculated one from the Alexandria database"}, "values": {"unscreened_plasma_energy_of_free_electrons_eV": 6.13, "least_unscreened_plasma_energy_over_polarisations_eV": 5.63, "polarisation_of_plasmon_and_onset": "across c", "lowest_plasmon_eV": 13.08, "interband_onset_eV": null, "reflectance_percent": {"450 nm": 67, "550 nm": 65, "633 nm": 63, "650 nm": 62}, "permittivity_at_633_nm": {"ε1": 12, "ε2": 45}, "interband_ε2": {"0.5 eV": 60, "0.75 eV": 47, "1 eV": 34, "1.25 eV": 32, "1.5 eV": 37, "2 eV": 46, "3 eV": 31, "5 eV": 9.1}, "colour_CIELAB": {"L*": 84, "a*": -1, "b*": -1, "C*": 2}, "sunlight_absorbed_by_an_opaque_piece_percent": 34, "daylight_through_a_10_nm_film_percent": 8, "width_of_hyperbolic_range_eV": 0.0, "absorption_of_a_small_sphere_in_water_um2_per_um3": {"400 to 700 nm": 6.6, "700 to 1350 nm": 3.3}, "mean_interband_ε2_from_800_to_2500_nm": 40}, "ground_state": {"method": "r²SCAN", "program": "dft", "energy_above_hull_meV_per_atom": 0, "magnetic_order": "none"}, "notes_on_the_results": {"notes": ["The free electrons' plasma energy is 6.13 eV (6.4 across c and 5.6 along c). The plasmon is given for light polarised across c, where the crystal conducts best. That polarisation's ε₁ first rises through zero at 1.27 eV, but with an ε₂ of 30 that is too damped to count as a plasmon. The lowest zero that is sharp, or has little loss, is the plasmon at 13.08 eV.", "Up to 8 eV, the mean ε₂ of the transitions between bands has a local peak of 48 at 2.1 eV. For light polarised across c, the ε₂ of the transitions between bands is already over 1 at 0.3 eV, the lowest energy that is looked at, so no onset is given. A clear window, in which it stays under 1 just above the plasmon, is looked for only where the plasmon lies under 5 eV.", "At 633 nm, depending on the polarisation, it reflects 60% across c and 67% along c, a contrast of 7 points.", "Between 0.5 and 5 eV, a small sphere of it in water absorbs with its most prominent peak at 1.32 eV, where its cross-section for each volume is 4.0 μm² per μm³ and ε is 3.8 + 29i for the polarisation that absorbs most. By 5 eV that cross-section has risen further, to 38. The sphere's plasmon needs ε₁ near −3.5 and a small ε₂.", "From 0.89 eV to 1.26 eV, ε₁ is negative for one polarisation and positive for another, and that is the widest of several such stretches. But to count as hyperbolic it has to be larger in size than ε₂ in both, and no such range is 0.05 eV wide. Within that stretch it comes nearest at 1.06 eV, where ε is −14 + 36i across c and 14 + 39i along c."]}, "run_times": {"this_property": ["r²SCAN single point with independent-particle optics (4 atoms, 972 k-points, 39 empty bands): 2.0 min on 4 vCPUs (AMD EPYC)."]}}